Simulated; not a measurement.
{"formula": "V2CrNi", "space_group": "P4/mmm", "property": "orbital make-up of the electronic states", "method": {"name": "r²SCAN, with Löwdin's projections of the states", "program": "our DFT code", "known_error": "In our tests on 61 crystals, our DFT code and VASP agreed within 0.05 eV on a centre and 1 point on a share nine times in ten, but another choice of orbitals often changes a share by 10 to 60% of itself, and typically moves a centre by 0.1 eV, or by 0.3 for an early metal's d and 0.7 for a metal's p."}, "notes": ["Our DFT code projects the states on free atoms' orbitals, made orthogonal by Löwdin's method, and our own script averages over energy, so counts and shares are approximate.", "A shell's centre is the mean energy of the middle 80% of its filled states, over all its element's atoms, and its marks are the means around their 10% and 90% points. Its count includes its share of the bonds, so a formally empty shell has one too.", "Energies are from the Fermi level, and states are counted down to −12 eV, or −17 for V 3d and Cr 3d. A shell may have gaps between its marks, so its centre is a mean and needn't be a level. Weight in a distant band can pull a mark far out, and the centre too.", "Densities of states are of both spins, and are converged to about 5%, except beside narrow peaks and in dips. Those at the Fermi level are averaged over about 0.1 eV, so beside a steep edge they take in its tail.", "The rest of the states lies in shells that aren't named, such as most elements' outer s, or in no orbital, as between the atoms. Most metals' empty p shells aren't projected on, so their neighbours' counts and shares take in part of that weight.", "The remaining notes are on the crystal's structure and ground state.", "r²SCAN puts the magnetic metals Cr, Fe and Co too low in energy beside many of their compounds, so one that has been made can seem unstable, most of all where that element is among its competing phases.", "r²SCAN can give a metal moments that are too large, or that the real one lacks, and can choose the wrong order."], "values": {"filled_shells": {"V 3d": {"electrons_per_atom": 3.9, "centre_eV": -2.0, "lower_mark_eV": -4.0, "upper_mark_eV": -0.5}, "Cr 3d": {"electrons_per_atom": 5.2, "centre_eV": -1.97, "lower_mark_eV": -3.7, "upper_mark_eV": -0.9}, "Ni 3d": {"electrons_per_atom": 8.7, "centre_eV": -2.83, "lower_mark_eV": -4.0, "upper_mark_eV": -1.3}}, "states_at_the_fermi_level_per_eV_per_atom": 0.53, "mean_states_per_eV_per_atom_in_ranges_from_the_fermi_level": {"−1.5 to 0 eV": 1.15, "−0.3 to 0 eV": 0.59, "0 to 0.3 eV": 0.72, "0 to 1.5 eV": 0.94}, "shares_at_the_fermi_level_percent": {"V 3d": 55, "Ni 3d": 15, "Cr 3d": 12, "the rest": 18}, "states_at_the_fermi_level_per_eV_per_atom_of_its_element": {"V 3d": 0.58, "Cr 3d": 0.26, "Ni 3d": 0.32}}, "structure": {"cell": {"a": 4.093, "c": 2.977}, "sites": [["V", "2e", 0, 0.5, 0.5], ["Cr", "1a", 0, 0, 0], ["Ni", "1c", 0.5, 0.5, 0]], "relaxed_in": "r²SCAN", "starting_structure": "a calculated one from the Alexandria database"}, "ground_state": {"method": "r²SCAN", "program": "our DFT code", "energy_above_hull_meV_per_atom": 63, "magnetic_order": "ferrimagnetic"}, "notes_on_the_results": {"notes": ["Within 1.5 eV of the Fermi level the density of states, per eV and atom and averaged over about 0.1 eV, is highest (1.86) at −1.25 eV. Within 1.5 eV of the Fermi level it is lowest (0.52) at −0.05 eV."]}, "run_times": {"this_property": ["Our DFT code, r²SCAN single point with density of states (4 atoms, 972 k-points, 5,632-point k-mesh for the density of states, spin-polarised): 2.1 min on 4 vCPUs (Intel Xeon)."]}}